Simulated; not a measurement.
{"formula": "CoAuZn6", "space_group": "P4/mmm", "property": "relaxed structure and formation energy", "method": {"name": "r²SCAN", "program": "dft", "known_error": "On magnetic metals in our tests, it missed measured formation enthalpies by 0.08 eV per atom and volumes by 2% on average. Its competing phases and elements may have used any of our builds. Put on one zero, their energies agreed within 0.13 meV per atom in nine of ten, but about one magnetic run in fifty ended in another state."}, "notes": ["A learned potential took the relaxation's first steps, and DFT finished it. No distortion of lower symmetry was looked for, except any that an order of spins or orbitals brings, so the crystal may be unstable against one.", "The values with spin–orbit coupling rest on a further run, with no atom moved and the spins started along c. All the others leave it out.", "The hull is built from a list of measured and predicted phases of these elements, in the same method. Most of those were relaxed by a learned potential and then loosely by DFT, which in a few left the potential's cell as it was.", "In our tests the cohesive energies of 22 transition metals missed by 0.4 eV per atom on average, and a compound carries its elements' errors in proportion.", "The states at the Fermi level are averaged over about 0.1 eV.", "A label such as Zn1 counts that element's sites, in the structure's order.", "The formation energy is relative to ferromagnetic fcc Co (lower in r²SCAN than its usual form), fcc Au and hcp Zn.", "Our list of phases has no other structure of this formula, so none was compared.", "r²SCAN puts the magnetic metals Cr, Fe and Co too low in energy beside many of their compounds, so one that has been made can seem unstable, most of all where that element is among its competing phases. In our tests, the formation energies of CoSb, Co₂P, Zr₂Co, HfCo₂, FeGe, FeSi and Cr₃Si lay about 0.1 to 0.2 eV per atom above measured ones, but those of Pt's alloys with Cr or Fe (CrPt₃, FePt, FePt₃ and Fe₃Pt) lay about as far below.", "r²SCAN can give a metal moments that are too large, or that the real one lacks, and can choose the wrong order."], "caution": "Some of these results are doubtful; see the notes after them.", "structure": {"cell": {"a": 3.767, "c": 7.787}, "sites": [["Co", "1a", 0, 0, 0], ["Au", "1b", 0, 0, 0.5], ["Zn", "1c", 0.5, 0.5, 0], ["Zn", "1d", 0.5, 0.5, 0.5], ["Zn", "4i", 0, 0.5, 0.2368]], "relaxed_in": "r²SCAN", "before_relaxation": {"source": "a calculated one from the Alexandria database", "space_group": "P4/mmm", "cell": {"a": 3.823, "c": 7.814}, "sites": [["Co", "1a", 0, 0, 0], ["Au", "1b", 0, 0, 0.5], ["Zn", "1c", 0.5, 0.5, 0], ["Zn", "1d", 0.5, 0.5, 0.5], ["Zn", "4i", 0, 0.5, 0.2307]]}}, "values": {"formation_energy_eV_per_atom": -0.059, "energy_above_hull_meV_per_atom": 65, "cohesive_energy_eV_per_atom": 2.18, "band_gap_eV": 0.0, "states_at_fermi_level_per_eV_per_atom": 0.24, "unenhanced_sommerfeld_coefficient_mJ_per_K2_per_mol_of_atoms": 0.56, "density_g_per_cm3": 9.74, "volume_Å3_per_atom": 13.81, "magnetic_order": "antiferromagnetic", "kind_of_order_is_decided_in_this_method": false, "net_moment_μB_per_formula_unit": 0.0, "formation_energy_with_spin_orbit_eV_per_atom": -0.063, "band_gap_with_spin_orbit_eV": 0.0, "states_at_fermi_level_with_spin_orbit_per_eV_per_atom": 0.24, "dimensions_of_bonding": 3, "is_polar": false, "nearest_neighbours_Å": {"Co–Zn": 2.64, "Zn–Zn": 2.64, "Au–Zn": 2.66}, "neighbours": {"Co": "12 Zn (8 at 2.64 and 4 at 2.66 Å) [cuboctahedron]", "Au": "12 Zn (4 at 2.66 and 8 at 2.78 Å) [cuboctahedron]", "Zn1": "8 Zn at 2.64 Å and 4 Co at 2.66 Å [cuboctahedron]", "Zn2": "4 Au at 2.66 Å and 8 Zn at 2.78 Å [cuboctahedron]", "Zn3": "2 Co at 2.64 Å, 8 Zn (2 at 2.64, 4 at 2.66 and 2 at 2.78 Å) and 2 Au at 2.78 Å [cuboctahedron]"}, "shortest_distances_of_other_pairs_Å": {"Co–Co": 3.77, "Au–Au": 3.77, "Co–Au": 3.89}, "lowest_mixture_of_other_formulas": [{"formula": "AuZn3", "space_group": "Pm-3n", "share_of_atoms": 0.5, "formation_energy_eV_per_atom": -0.18, "structure_is_from": "the Materials Project"}, {"formula": "Co2Zn11", "space_group": "I-43m", "share_of_atoms": 0.305, "formation_energy_eV_per_atom": -0.065, "structure_is_from": "the Materials Project"}, {"formula": "Co2Zn3", "space_group": "P4_132", "share_of_atoms": 0.195, "formation_energy_eV_per_atom": -0.069, "structure_is_from": "our own calculations"}], "energy_above_that_mixture_meV_per_atom": 65}, "notes_on_the_results": {"notes": ["The magnetic order is undecided, since a start with parallel spins from this structure ends lower.", "Relaxed from the crystal's structure, a start with parallel spins ends as low or lower, so the magnetic order is in doubt."]}, "run_times": {"relaxation_and_ground_state": ["The learned potential PET-OMat, first guess at the structure, which DFT may not use (8 atoms): 12 s on 4 vCPUs (AMD EPYC).", "r²SCAN single point, 20 runs: from 6 s (8 atoms, 294 k-points, light settings) to 50 s (8 atoms, 784 k-points, spin-polarised) on 4 vCPUs (AMD EPYC), summing to 6.4 min.", "r²SCAN single point, 8 runs (spin-polarised): from 9 s (16 atoms, 150 k-points, light settings) to 48 s (32 atoms, 128 k-points, light settings) on 16 vCPUs (AMD EPYC), summing to 2.7 min.", "r²SCAN relaxation, 12 runs (spin-polarised): from 13 s (8 atoms, 384 k-points, 6 steps) to 57 s (16 atoms, 440 k-points, 6 steps) on 16 vCPUs (AMD EPYC), summing to 5.3 min.", "r²SCAN relaxation (16 atoms, 192 k-points, spin-polarised, 12 steps): 11 min on 16 vCPUs (AMD EPYC).", "r²SCAN relaxation (16 atoms, 440 k-points, spin-polarised, 7 steps): 6.3 min on 32 vCPUs (AMD EPYC).", "r²SCAN single point, 2 runs (16 atoms, spin-polarised): 2.3 min (400 k-points) and 3.0 min (440 k-points) on 16 vCPUs (AMD EPYC).", "r²SCAN single point with band energies (16 atoms, 392 k-points, bands at 123 k-points, spin-polarised): 38 s on 16 vCPUs (AMD EPYC).", "r²SCAN single point with density of states (16 atoms, 98 k-points, 784-point k-mesh for the density of states, spin-polarised): 22 s on 16 vCPUs (AMD EPYC).", "r²SCAN+SOC single point with density of states (16 atoms, 98 k-points, 784-point k-mesh for the density of states): 73 s on 16 vCPUs (AMD EPYC).", "Together these used 11 vCPU-hours."]}}